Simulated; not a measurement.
{"formula": "Mo3Te4Se2", "space_group": "P3m1", "property": "phonon spectrum", "method": {"name": "harmonic phonons by finite displacements in r²SCAN+rVV10", "program": "Our DFT code for the forces and phonopy 4.13 for the interpolation, with our own scripts for the force constants and sums", "known_error": "In our tests of r²SCAN, 11 of 136 crystals with a measured structure had an imaginary mode, and in 7 crystals whose lowest mode was at 20i to 73i cm⁻¹, VASP's lay within 9 cm⁻¹ of it."}, "notes": ["The force constants are from frozen waves at 4 distinct wavevectors, on a superlattice that is at least 6 Å across.", "The LO–TO splitting is from Born charges and ε∞ found by perturbation theory in our DFT code with r²SCAN.", "The zone's boundary is listed only where a wave doubles the cell.", "The dispersion's lines are in the reciprocal axes of the conventional cell, and run from Γ up to the wave that doubles the primitive cell. A point with * is interpolated, which is least sure for the lowest branches, and can make a real mode imaginary. At ζ = 0 the longitudinal modes have their shift for that direction. On a superlattice under 10 Å across, a low mode with * can be off by half or more, as one was in our test of HfVGe.", "A negative frequency is an imaginary one.", "The values leave out spin–orbit coupling."], "caution": "Some of these results are doubtful; see the notes after them.", "values": {"has_imaginary_modes": true, "most_imaginary_frequency_cm-1": -9, "most_imaginary_at": "A", "highest_frequency_cm-1": 337, "optical_frequencies_at_gamma_cm-1": [6, 6, 21, 21, 29, 34, 120, 120, 121, 121, 160, 160, 175, 177, 241, 241, 241, 241, 241, 268, 268, 294, 296, 337], "frequencies_at_zone_boundary_cm-1": {"A": [-9, -9, 12, 12, 16, 20, 20, 20, 37, 120, 120, 121, 121, 160, 160, 175, 177, 241, 241, 241, 241, 241, 268, 268, 296, 296, 337], "L": [82, 84, 100, 101, 104, 113, 115, 120, 136, 137, 156, 159, 161, 169, 173, 174, 187, 201, 240, 240, 248, 248, 257, 266, 266, 269, 270], "M": [82, 84, 100, 101, 104, 112, 116, 119, 136, 137, 156, 158, 161, 169, 173, 174, 187, 201, 240, 240, 248, 248, 257, 266, 266, 269, 270]}, "dispersion_cm-1": {"(ζ, 0, 0)": {"ζ = 0": [0, 0, 0, 6, 6, 21, 21, 29, 34, 120, 120, 121, 121, 160, 160, 175, 177, 241, 241, 241, 241, 248, 268, 269, 294, 296, 337], "ζ = 1/4*": [57, 60, 69, 69, 73, 73, 90, 92, 110, 128, 129, 147, 149, 163, 164, 164, 178, 218, 241, 241, 253, 254, 263, 275, 279, 280, 305], "ζ = 1/2": [82, 84, 100, 101, 104, 112, 116, 119, 136, 137, 156, 158, 161, 169, 173, 174, 187, 201, 240, 240, 248, 248, 257, 266, 266, 269, 270]}, "(ζ, ζ, 0)": {"ζ = 0": [0, 0, 0, 6, 6, 21, 21, 29, 34, 120, 120, 121, 121, 160, 160, 175, 177, 241, 241, 241, 241, 248, 268, 269, 294, 296, 337], "ζ = 1/3*": [94, 95, 116, 117, 122, 123, 124, 148, 149, 150, 154, 155, 155, 158, 159, 180, 181, 184, 237, 237, 250, 250, 250, 260, 262, 263, 271], "ζ = 1/2": [82, 84, 100, 101, 104, 112, 116, 119, 136, 137, 156, 158, 161, 169, 173, 174, 187, 201, 240, 240, 248, 248, 257, 266, 266, 269, 270]}, "(0, 0, ζ)": {"ζ = 0": [0, 0, 0, 6, 6, 21, 21, 29, 34, 120, 120, 121, 121, 160, 160, 175, 177, 241, 241, 241, 241, 241, 268, 268, 296, 296, 337], "ζ = 1/4*": [-7, -7, 9, 10, 10, 20, 20, 25, 36, 120, 120, 121, 121, 160, 160, 175, 177, 241, 241, 241, 241, 241, 268, 268, 296, 296, 337], "ζ = 1/2": [-9, -9, 12, 12, 16, 20, 20, 20, 37, 120, 120, 121, 121, 160, 160, 175, 177, 241, 241, 241, 241, 241, 268, 268, 296, 296, 337]}}, "density_of_states": {"bin_width_cm-1": 20, "percent_of_modes": [0, 1, 3, 5, 10, 11, 8, 11, 12, 4, 2, 4, 13, 13, 2, 1, 0], "percent_imaginary": "<0.1"}, "mean_frequency_cm-1": null, "zero_point_energy_meV_per_atom": null, "vibrational_entropy_J_per_K_mol_atoms": null, "isochoric_heat_capacity_J_per_K_mol_atoms": null}, "structure": {"cell": {"a": 3.457, "c": 21.417}, "sites": [["Mo", "1a", 0, 0, 0], ["Mo", "1a", 0, 0, 0.3479], ["Mo", "1b", "1/3", "2/3", 0.6648], ["Te", "1a", 0, 0, 0.5795], ["Te", "1a", 0, 0, 0.7501], ["Te", "1b", "1/3", "2/3", 0.0853], ["Te", "1b", "1/3", "2/3", 0.9147], ["Se", "1b", "1/3", "2/3", 0.2728], ["Se", "1b", "1/3", "2/3", 0.4232]], "relaxed_in": "r²SCAN+rVV10", "starting_structure": "a calculated one from the Alexandria database"}, "ground_state": {"method": "r²SCAN+rVV10", "program": "our DFT code", "energy_above_hull_meV_per_atom": 38, "magnetic_order": "none"}, "notes_on_the_results": {"notes": ["There are imaginary modes at 1 of the 4 wavevectors that were calculated. The lowest calculated mode is 9i cm⁻¹ at A. It has 46% of its kinetic energy on Te, 31% on Mo and 23% on Se, and moves the atoms mostly perpendicular to c. So the crystal would probably distort at 0 K, unless zero-point motion prevents it. Heat can make such a structure stable, which harmonic phonons can't show.", "The optical frequencies at Γ are without the shift of the longitudinal modes, which takes none above the highest.", "The sums over the modes don't count as values, since they need every mode to be real. With every imaginary mode taken as a real one of the same size, the sums over the zone give a mean frequency of 172 cm⁻¹, a zero-point energy of 32.0 meV per atom, and at 298 K an entropy of 33.2 and a heat capacity of 23.4 J/(K·mol of atoms).", "The remaining notes are on the crystal's structure and ground state.", "In r²SCAN+rVV10, a gap as narrow as this crystal's is often half the real one, or less."]}, "run_times": {"this_property": ["Our DFT code, r²SCAN+rVV10 single point (9 atoms, 288 k-points): 27 s on 4 vCPUs (AMD EPYC).", "Our DFT code, r²SCAN+rVV10 single point, 63 runs: from 18 s (9 atoms, 288 k-points) to 62 s (18 atoms, 144 k-points) on 16 vCPUs (AMD EPYC), summing to 40 min.", "Our DFT code, r²SCAN DFPT permittivity and Born charges with their ground state (9 atoms, 225 k-points, further k-points of its own for the field's response): 86 s on 16 vCPUs (AMD EPYC).", "phonopy, phonon spectrum and thermal properties from given force constants (9 atoms): 2 s on 4 vCPUs (Intel Xeon).", "phonopy, phonon density of states from given force constants (9 atoms): 1 s on 4 vCPUs (Intel Xeon).", "phonopy, phonon dispersion from given force constants (9 atoms): 1 s on 4 vCPUs (Intel Xeon).", "Together these used 11 vCPU-hours."]}}